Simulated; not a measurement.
{"series": "La in the voids of amorphous Ta–N", "what_changes": "the share of N", "about": "These values are gathered from the members' own records, and the series may have further members that aren't given here. A pair of members is compared in the methods that have both. The methods disagree on it if two put it in opposite orders, each by more than any stated margin, and it's otherwise too close to tell if one is within that margin. Signs are counted likewise. A percentage is null where the mean size is within the margin. Agreement between methods doesn't show that they're right.", "quantities": [{"quantity": "the mean solution energy of an extra atom that was put into a void, against its element, in eV", "methods_and_checks": ["Plane-wave PAW DFT, on paths that a learned potential proposed, in cells of 100 to 120 atoms that learned potentials quenched. The other methods are single points on them, and PBEsol's and RPBE's are scaled to their own volumes. This missed its check. It rests on three loose measurements of Cu's activation energy, with a mark of 25% on average. The last probably includes the energy of solution, and our mean top over the element is 58% under it. We found no value that we could use for amorphous Ta–N, Ta–Si–N, Ti–Si–N, W–N or a carbide. In 32 scored cases in metallic glasses the same barrier was on average 53% off, and too low in all. So these single hops' barriers and rates shouldn't be taken for those of long-range diffusion. No solution energy was checked. Sites differ, so in nitrides and carbides a case's mean solution energy has a standard error of about 0.24 eV (34% of its typical size), and its mean barrier one of 0.23 eV (18%). In other hosts those are 0.16 eV (26%) and 0.18 eV (16%)."], "members": [{"member": "amorphous Ta₄N", "note": "In 2 of 6 places it took a host atom's site.", "PBEsol": 1.83, "RPBE": 2.07}, {"member": "amorphous Ta₂N", "note": "In 1 of 6 places it took a host atom's site. Its record has doubts on 3 of 6 places.", "PBEsol": 0.88, "RPBE": 1.16}, {"member": "amorphous TaN", "note": "Its record has doubts on 2 of 6 places.", "r²SCAN": -0.17, "PBEsol": -0.66, "RPBE": -0.02}, {"member": "amorphous Ta₄N₅"}]}, {"quantity": "the mean barrier of the lowest single hop that was found from where it came to rest, in eV", "methods_and_checks": ["Plane-wave PAW DFT, on paths that a learned potential proposed, in cells of 100 to 120 atoms that learned potentials quenched. The other methods are single points on them, and PBEsol's and RPBE's are scaled to their own volumes. This missed its check. It rests on three loose measurements of Cu's activation energy, with a mark of 25% on average. The last probably includes the energy of solution, and our mean top over the element is 58% under it. We found no value that we could use for amorphous Ta–N, Ta–Si–N, Ti–Si–N, W–N or a carbide. In 32 scored cases in metallic glasses the same barrier was on average 53% off, and too low in all. So these single hops' barriers and rates shouldn't be taken for those of long-range diffusion. No solution energy was checked. Sites differ, so in nitrides and carbides a case's mean solution energy has a standard error of about 0.24 eV (34% of its typical size), and its mean barrier one of 0.23 eV (18%). In other hosts those are 0.16 eV (26%) and 0.18 eV (16%)."], "members": [{"member": "amorphous Ta₄N", "note": "In 2 of 6 places it took a host atom's site.", "r²SCAN": 3.3, "PBEsol": 3.27, "RPBE": 3.14}, {"member": "amorphous Ta₂N", "note": "5 of 6 places gave a value. In 1 of 6 places it took a host atom's site. Its record has doubts on 3 of 6 places.", "r²SCAN": 2.06, "PBEsol": 1.97, "RPBE": 1.87}, {"member": "amorphous TaN", "note": "Its record has doubts on 2 of 6 places.", "r²SCAN": 1.98, "PBEsol": 2.06, "RPBE": 1.81}, {"member": "amorphous Ta₄N₅", "note": "Its record has doubts on 3 of 6 places.", "r²SCAN": 2.33, "PBEsol": 2.18, "RPBE": 1.96}], "agreement": {"margin": 0.05, "all methods": {"on_each_member's_sign": {"agree": 4, "disagree": 0}, "on_each_pair's_order": {"agree": 5, "disagree": 1}}, "PBEsol against r²SCAN": {"on_each_member's_sign": {"agree": 4, "disagree": 0}, "on_each_pair's_order": {"agree": 5, "disagree": 1}, "mean_difference": -0.0475, "mean_absolute_difference_as_percent_of_the_mean_size": 3.6, "mean_absolute_difference_in_changes_between_members_as_percent_of_their_mean_size": 17.7}, "RPBE against r²SCAN": {"on_each_member's_sign": {"agree": 4, "disagree": 0}, "on_each_pair's_order": {"agree": 6, "disagree": 0}, "mean_difference": -0.222, "mean_absolute_difference_as_percent_of_the_mean_size": 9.2, "mean_absolute_difference_in_changes_between_members_as_percent_of_their_mean_size": 15.4}}}, {"quantity": "the mean energy at that hop's top, against the guest's element, in eV", "methods_and_checks": ["Plane-wave PAW DFT, on paths that a learned potential proposed, in cells of 100 to 120 atoms that learned potentials quenched. The other methods are single points on them, and PBEsol's and RPBE's are scaled to their own volumes. This missed its check. It rests on three loose measurements of Cu's activation energy, with a mark of 25% on average. The last probably includes the energy of solution, and our mean top over the element is 58% under it. We found no value that we could use for amorphous Ta–N, Ta–Si–N, Ti–Si–N, W–N or a carbide. In 32 scored cases in metallic glasses the same barrier was on average 53% off, and too low in all. So these single hops' barriers and rates shouldn't be taken for those of long-range diffusion. No solution energy was checked. Sites differ, so in nitrides and carbides a case's mean solution energy has a standard error of about 0.24 eV (34% of its typical size), and its mean barrier one of 0.23 eV (18%). In other hosts those are 0.16 eV (26%) and 0.18 eV (16%)."], "members": [{"member": "amorphous Ta₄N", "note": "In 2 of 6 places it took a host atom's site.", "r²SCAN": 5.37, "PBEsol": 5.11, "RPBE": 5.21}, {"member": "amorphous Ta₂N", "note": "5 of 6 places gave a value. In 1 of 6 places it took a host atom's site. Its record has doubts on 3 of 6 places.", "r²SCAN": 3.53, "PBEsol": 3.04, "RPBE": 3.27}, {"member": "amorphous TaN", "note": "Its record has doubts on 2 of 6 places.", "r²SCAN": 1.81, "PBEsol": 1.4, "RPBE": 1.79}, {"member": "amorphous Ta₄N₅"}]}]}